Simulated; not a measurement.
{"formula": "SrRhH5", "space_group": "Pbcm", "property": "electric field gradients and quadrupole couplings", "method": {"name": "r²SCAN", "program": "dft", "known_error": "In our tests on 74 crystals, 83 quadrupole couplings of various elements lay typically 10% from the measured ones, and within 25% four times in five, though small ones can be far off."}, "notes": ["The gradients are for atoms at rest. Vzz is the tensor's principal value of largest size. A coupling is the size of eQVzz/h, for the isotope's tabulated quadrupole moment Q (Stone, IAEA, INDC(NDS)-0833, 2021). A site's number counts its element's sites in the structure's order.", "Our tests had no ²H.", "The remaining notes are on the crystal's structure and ground state.", "The gap in r²SCAN is typically 20 to 30% too narrow, by our tests."], "values": {"sites": {"Sr": {"Vzz_1e21_V_per_m2": -0.59, "asymmetry": 0.48, "isotope": "87Sr", "quadrupole_coupling_size_MHz": 4.38, "highest_NQR_line_MHz": 0.716}, "Rh": {"Vzz_1e21_V_per_m2": -10.1, "asymmetry": 0.1}, "H1": {"Vzz_1e21_V_per_m2": 0.98, "asymmetry": 0.41, "Vzz_axis": "at 23° to its shortest bond (to Rh)", "isotope": "2H", "quadrupole_coupling_size_MHz": 0.068, "highest_NQR_line_MHz": 0.058}, "H2": {"Vzz_1e21_V_per_m2": 1.06, "asymmetry": 0.27, "Vzz_axis": "towards a neighbouring Rh", "isotope": "2H", "quadrupole_coupling_size_MHz": 0.074, "highest_NQR_line_MHz": 0.06}, "H3": {"Vzz_1e21_V_per_m2": 1.15, "asymmetry": 0.0, "Vzz_axis": "towards a neighbouring Rh", "isotope": "2H", "quadrupole_coupling_size_MHz": 0.079, "highest_NQR_line_MHz": 0.059}, "H4": {"Vzz_1e21_V_per_m2": 1.26, "asymmetry": 0.17, "Vzz_axis": "towards a neighbouring Rh", "isotope": "2H", "quadrupole_coupling_size_MHz": 0.087, "highest_NQR_line_MHz": 0.069}}}, "structure": {"cell": {"a": 4.969, "b": 12.065, "c": 4.709}, "sites": [["Sr", "4d", 0.2351, 0.1164, 0.25], ["Rh", "4d", 0.2504, 0.8406, 0.25], ["H", "4c", 0.8901, 0.25, 0], ["H", "4d", 0.0471, 0.3996, 0.25], ["H", "4d", 0.4313, 0.3036, 0.25], ["H", "8e", 0.3219, 0.5716, 0.5085]], "relaxed_in": "r²SCAN", "starting_structure": "a guess, made by putting other elements into another crystal's structure, and relaxing or resizing it with learned potentials"}, "ground_state": {"method": "r²SCAN", "program": "dft", "energy_above_hull_meV_per_atom": 0, "magnetic_order": "none"}, "run_times": {"this_property": ["r²SCAN single point with electric field gradients (28 atoms, 128 k-points): 11 s on 16 vCPUs (Intel Xeon)."]}}